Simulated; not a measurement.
{"reaction": "[Ce(H₂O)₉]⁴⁺ + Cl⁻ ⇌ [CeCl(H₂O)₇]³⁺ + 2 H₂O", "what": "Binding of Cl⁻, to give Ce(IV) with 1 × chloride, at a net charge of +3", "ligand": {"name": "chloride", "as_a_neutral_molecule": "HCl", "SMILES_without_its_movable_protons,_and_with_its_donors_numbered": "[Cl-:1]"}, "about": "An equilibrium in water at 25 °C and infinite dilution, of the sort that decides what wet etches, cleans and polishes dissolve and keep in solution. A complex here has one central atom, and is given in its lowest form found, with whatever number of bound waters that has. Ions and ligands are crossed to fill series, so many of these species would really precipitate, polymerise or react further, or form too slowly to be seen, and none of that is considered.", "series": ["Binding of Cl⁻, to give M(IV) with 1 × chloride, at a net charge of +3", "Binding of L, with a charge of −1, to give Ce(IV) with 1 × L, at a net charge of +3", "Binding of Cl⁻, to give Ce(IV) with n × chloride, at a net charge of +4 − n"], "method": {"solvent": "There are two models of the water, both inside a continuum. The fuller one gives each solute 12 explicit outer waters, beyond any that are bound to its centre. The other has no outer waters. The continuum has no hydrogen bonds, and hydrates small or highly charged ions too weakly, so without outer waters a reaction that neutralises charge is often too favourable by many powers of ten.", "structures": "The learned potential OrbMol-v2, with a cheap continuum and corrections from DFT, searched the number of bound waters, the donors, the protons' places, the shape and the conformation. The lowest forms were then relaxed in B3LYP-D4 by PySCF, in C-PCM water with SMD's radii, with def2-SVP on H to F, def2-TZVP on heavier atoms (less the main groups' f functions), and diffuse functions on N, chalcogens and halogens. They were ranked by their free energy in ωB97M-V, the main method, less 8 kJ/mol for each bound water, which is our estimate of its gain from outer waters. The lowest was given outer waters, as were any close second and any likely form with one or two more bound waters, which may last only among outer ones. The lowest of those was then taken, by that method and the potential's vibrations, or by DFT's own where those were in doubt. It's used in every method. The model with no outer waters uses the form from which that cluster was begun, which needn't be its own lowest. Except under its clusters, a species is described below as it is with no outer waters.", "outer_waters": "The learned potential searched about 250 arrangements of the outer waters on that form, and B3LYP-D4 relaxed the whole of the likeliest cluster in which the solute keeps its protons and ligands. Its vibrations are from one-sided differences of DFT's forces, less the potential's estimate of their anharmonic error. A solute X has the chemical potential of X(H₂O)₁₂, less that of (H₂O)₁₂ at a twelfth of the liquid's concentration. One minimum so stands for the liquid's many arrangements. Bound waters may come off as it relaxes, which leaves more than 12 outer ones, and those further ones are subtracted at water's own chemical potential. The solute's conformation isn't searched again among the waters, so it may keep an inner hydrogen bond that they would really open. A free ligand, or an ion with only water's ligands, usually has the mean of two or three independent searches. Any CCSD(T) value with outer waters is ωB97M-V's, plus what CCSD(T) changes in the reaction without them, in which each proton is for this counted as H₃O⁺ less H₂O. There is none if a species has another form among the waters.", "free_energies": "All methods share the terms for nuclear motion: a rigid rotor with B3LYP-D4's unscaled harmonic vibrations, from differences of its forces, with Grimme's free-rotor entropy for modes under about 100 cm⁻¹. Small imaginary wavenumbers, which waters' nearly free turns often give, count as real. The terms include the spin's multiplicity and the symmetry number, which for a complex and its clusters is that of its donors on the nearest ideal polyhedron, halved if it's chiral and its ligand isn't. A linear complex has the whole molecule's, if that is larger. Other forms, conformers and orbital degeneracy aren't counted. Solutes are at 1 mol/L, and water is the pure liquid.", "stand_ins": "So it searched again, with a closed-shell element standing in for the centre, for the outer waters of [Ce(H₂O)₉]⁴⁺, and for the forms and outer waters of [CeCl(H₂O)₇]³⁺. DFT relaxed both results with the real element, and the second was taken if it was clearly lower or a new form.", "energies": "Final energies are single points by PySCF, in the def2-TZVPD basis with density fitting, in SMD's continuum of water at 25 °C, with SMD18's radii for Br and I and at least 2 Å for each metal. Elements past Kr have def2's scalar-relativistic core potentials, and there is no other relativity, no spin–orbit coupling and no counterpoise correction. The second continuum is C-PCM, with 1.2 times the van der Waals radii (1.32 Å for H, and at least 2.4 Å for metals) and no surface tensions. The values in a vacuum are on the same structures. There most ions with two or more negative charges don't bind their last electrons, which only the basis holds in. Ce has def2-TZVP, with no diffuse functions.", "water": "With outer waters, a water molecule's chemical potential is the step from (H₂O)₁₂ to (H₂O)₁₃, by the means of about 16 searches of each. Without them, it's that of one molecule in the continuum, at 55.34 mol/L.", "properties": "Charges, spins and Wiberg's bond orders are of ωB97M-V's orbitals in SMD, in intrinsic atomic orbitals that are built on the free atoms' Hartree–Fock orbitals. The frontier levels are that calculation's too, where the lowest empty one is often a diffuse state, and the dipole is about the centre of mass.", "tests": "Of 464 species that were searched again with twice the starts, 13 came out over 14 kJ/mol lower with outer waters, which is 2.5 powers of ten in a constant, and 13 as much higher. The largest fall was 25 kJ/mol. Of 925 searches of outer waters on ions that had several, 1 ended over 25 kJ/mol above their middle one, or the lower of two. Such a stray is left out, but wouldn't be noticed in a complex with a ligand, which nearly always has only one. In 189 reactions with no outer waters, ωB97M-V/def2-QZVPPD was 2.9 kJ/mol from the main method on average (4.2% of their free energies' mean size). In 189 reactions with no outer waters, ωB97M-V by Psi4 was 0.9 kJ/mol from the main method on average (1.3% of their free energies' mean size).", "runs": "The runs below include those on rival forms, whose warnings needn't apply to the forms that are used."}, "results": [{"model": "with 12 outer waters", "equation": "[Ce(H₂O)₉]⁴⁺ + Cl⁻ ⇌ [CeCl(H₂O)₇]³⁺ + 2 H₂O", "known_error": "Against 553 binding constants that were measured, or follow from measured constants, ωB97M-V's values with 12 outer waters were 2.5 powers of ten off on average (50% of their mean size), with a mean error of +1.8. The other methods' average misses were: PBE0-D3(BJ) 3.3, r²SCAN-D4 2.9, CCSD(T) 2.5 (on 131). Between like-charged cases that differ only in the ion or the ligand, the 2741 changes were off by 67% of their measured mean size, and 92% of the 1754 of a power of ten or more had the right sign. Within one oxidation state, the 2708 changes were off by 67% of their measured mean size, and 92% of the 1736 of a power of ten or more had the right sign. The check of ωB97M-V, whose marks were 2 powers of ten, 50% and 85%, was missed. For the 270 with a ligand that we class, like this one, as binding by one donor, the mean error was +0.3, with a standard deviation of 1.9. For the 3 with this case's charges, the mean error was +0.4. For the 39 with this ligand, the mean error was −1.0, with a standard deviation of 2.0. Too few have this ion to give an error for those.", "scatter": "Independent searches of one solute's outer waters scatter by about 6 kJ/mol, which here is a standard deviation of about 1.4 in the value.", "log₁₀ K of binding": {"ωB97M-V": -1.1, "PBE0-D3(BJ)": 2.7, "r²SCAN-D4": 0.9}, "agreement": "The 3 methods differ in sign, and span 3.8, or 345% of ωB97M-V's value. They share the structures and the model of the water, whose errors aren't in that spread."}, {"model": "with no outer waters", "equation": "[Ce(H₂O)₉]⁴⁺ + Cl⁻ ⇌ [CeCl(H₂O)₇]³⁺ + 2 H₂O", "known_error": "Against 553 binding constants that were measured, or follow from measured constants, ωB97M-V's values with no outer waters were 9.3 powers of ten off on average (185% of their mean size), with a mean error of +9.3. The other methods' average misses were: PBE0-D3(BJ) 10.0, r²SCAN-D4 10.1, LC-ωPBE-D3(BJ) 10.4, CCSD(T) 9.1 (on 188). Between like-charged cases that differ only in the ion or the ligand, the 2741 changes were off by 121% of their measured mean size, and 93% of the 1754 of a power of ten or more had the right sign. Within one oxidation state, the 2708 changes were off by 120% of their measured mean size, and 93% of the 1736 of a power of ten or more had the right sign. The check of ωB97M-V, whose marks were 2 powers of ten, 50% and 85%, was missed. For the 270 with a ligand that we class, like this one, as binding by one donor, the mean error was +6.9, with a standard deviation of 5.1. For the 3 with this case's charges, the mean error was +13.9. For the 39 with this ligand, the mean error was +8.3, with a standard deviation of 4.2. Too few have this ion to give an error for those.", "log₁₀ K of binding": {"ωB97M-V": 9.8, "PBE0-D3(BJ)": 12.7, "r²SCAN-D4": 11.7, "LC-ωPBE-D3(BJ)": 12.0}, "agreement": "The 4 methods agree in sign, and span 2.9, or 30% of ωB97M-V's value. They share the structures and the model of the water, whose errors aren't in that spread.", "in_another_continuum": {"ωB97M-V in C-PCM": 12.9}}], "free_energy's_parts_kJ_per_mol": {"ωB97M-V energy in a vacuum": -1429.3, "ωB97M-V SMD solvation": 1416.9, "B3LYP-D4 nuclear motion, with spin and symmetry": -43.3, "total with no outer waters": -55.7, "ωB97M-V change to the model with outer waters": 61.8, "total with 12 outer waters": 6.1}, "species": [{"species": "[Ce(H₂O)₉]⁴⁺", "spin": "singlet", "coordination_number": 9, "shape": "tricapped trigonal prismatic", "bonds_to_the_centre": [{"donor": "H₂O", "B3LYP-D4_lengths_Å": [2.429, 2.435, 2.435, 2.436, 2.44, 2.449, 2.452, 2.456, 2.459], "ωB97M-V_bond_orders": [0.47, 0.47, 0.47, 0.47, 0.46, 0.46, 0.44, 0.44, 0.44]}], "ωB97M-V_charges_e": {"Ce": 1.57, "H₂O, on average": 0.27}, "most_positive_proton": {"on": "O", "ωB97M-V_charge_e": 0.445, "B3LYP-D4_bond_length_Å": 0.973}, "ωB97M-V_levels_eV": {"highest filled": -12.824, "lowest empty": -3.709}, "ωB97M-V_dipole_D": 1.84, "ωB97M-V_SMD_solvation_energy_kJ_per_mol": -3161.9, "B3LYP-D4_zero_point_energy_kJ_per_mol": 577.0, "symmetry_number": 6, "searched": {"relaxations by the learned potential": 264, "constitutions ranked by DFT": 10, "forms that DFT began to relax": 6}, "other_forms": [{"form": "[Ce(H₂O)₈]⁴⁺", "spin": "singlet", "shape": "square antiprismatic", "donors": {"H₂O": 8}, "free_energy_above_it_with_no_outer_waters_kJ_per_mol": {"ωB97M-V": 5.7, "PBE0-D3(BJ)": -0.1, "r²SCAN-D4": 8.8, "LC-ωPBE-D3(BJ)": -2.1}}], "forms_compared_with_outer_waters": {"about": "Each is from its own search, and as DFT left it. Their free energies are by ωB97M-V and the learned potential's vibrations, and are unsure by about 10 kJ/mol. ", "forms": [{"form": "[Ce(H₂O)₉]⁴⁺", "spin": "singlet", "shape": "tricapped trigonal prismatic", "donors": {"H₂O": 9}, "free_energy_kJ_per_mol": 0}, {"form": "[Ce(H₂O)₈]⁴⁺", "spin": "singlet", "shape": "square antiprismatic", "donors": {"H₂O": 8}, "free_energy_kJ_per_mol": 7}]}, "its_clusters_with_outer_waters": [{"hydrogen_bonds_given_to_the_outer_waters": 18, "hydrogen_bonds_taken_from_them": 1, "ωB97M-V_charge_on_them_e": 1.22, "B3LYP-D4_bonds_to_the_centre_Å": {"H₂O": [2.387, 2.39, 2.406, 2.432, 2.459, 2.478, 2.481, 2.488, 2.496]}, "ωB97M-V_chemical_potential_less_that_with_no_outer_waters_kJ_per_mol": -79.1}, {"hydrogen_bonds_given_to_the_outer_waters": 18, "hydrogen_bonds_taken_from_them": 1, "ωB97M-V_charge_on_them_e": 1.19, "B3LYP-D4_bonds_to_the_centre_Å": {"H₂O": [2.365, 2.428, 2.446, 2.448, 2.453, 2.468, 2.47, 2.48, 2.505]}, "ωB97M-V_chemical_potential_less_that_with_no_outer_waters_kJ_per_mol": -78.7}]}, {"species": "Cl⁻", "spin": "singlet", "ωB97M-V_most_negative_donor's_charge_e": -1.0, "ωB97M-V_levels_eV": {"highest filled": -8.9, "lowest empty": 2.17}, "ωB97M-V_dipole_D": 0.0, "ωB97M-V_SMD_solvation_energy_kJ_per_mol": -269.7, "B3LYP-D4_zero_point_energy_kJ_per_mol": 0.0, "symmetry_number": 1, "its_clusters_with_outer_waters": [{"hydrogen_bonds_given_to_the_outer_waters": 0, "hydrogen_bonds_taken_from_them": 4, "ωB97M-V_charge_on_them_e": -0.25, "ωB97M-V_chemical_potential_less_that_with_no_outer_waters_kJ_per_mol": -32.2}, {"hydrogen_bonds_given_to_the_outer_waters": 0, "hydrogen_bonds_taken_from_them": 4, "ωB97M-V_charge_on_them_e": -0.27, "ωB97M-V_chemical_potential_less_that_with_no_outer_waters_kJ_per_mol": -30.5}, {"hydrogen_bonds_given_to_the_outer_waters": 0, "hydrogen_bonds_taken_from_them": 4, "ωB97M-V_charge_on_them_e": -0.26, "ωB97M-V_chemical_potential_less_that_with_no_outer_waters_kJ_per_mol": -31.9}]}, {"species": "[CeCl(H₂O)₇]³⁺", "spin": "singlet", "coordination_number": 8, "shape": "square antiprismatic", "bonds_to_the_centre": [{"donor": "Cl", "B3LYP-D4_lengths_Å": [2.592], "ωB97M-V_bond_orders": [1.13]}, {"donor": "H₂O", "B3LYP-D4_lengths_Å": [2.421, 2.431, 2.431, 2.434, 2.448, 2.457, 2.461], "ωB97M-V_bond_orders": [0.47, 0.46, 0.46, 0.46, 0.45, 0.44, 0.43]}], "ωB97M-V_charges_e": {"Ce": 1.45, "Cl": -0.29, "H₂O, on average": 0.26}, "most_positive_proton": {"on": "O", "ωB97M-V_charge_e": 0.447, "B3LYP-D4_bond_length_Å": 0.973}, "ωB97M-V_levels_eV": {"highest filled": -11.312, "lowest empty": -3.294}, "ωB97M-V_dipole_D": 19.01, "ωB97M-V_SMD_solvation_energy_kJ_per_mol": -1953.1, "B3LYP-D4_zero_point_energy_kJ_per_mol": 446.9, "symmetry_number": 1, "searched": {"relaxations by the learned potential": 396, "constitutions ranked by DFT": 14, "forms that DFT began to relax": 12}, "other_forms": [{"form": "[CeCl(H₂O)₈]³⁺", "spin": "singlet", "shape": "tricapped trigonal prismatic", "donors": {"Cl": 1, "H₂O": 8}, "free_energy_above_it_with_no_outer_waters_kJ_per_mol": {"ωB97M-V": -1.7, "PBE0-D3(BJ)": 4.2, "r²SCAN-D4": -3.0, "LC-ωPBE-D3(BJ)": 5.7}}, {"form": "[CeCl(H₂O)₉]³⁺", "spin": "singlet", "shape": "bicapped square antiprismatic", "donors": {"Cl": 1, "H₂O": 9}, "free_energy_above_it_with_no_outer_waters_kJ_per_mol": {"ωB97M-V": 34.7, "PBE0-D3(BJ)": 45.7, "r²SCAN-D4": 28.2, "LC-ωPBE-D3(BJ)": 50.6}}], "B3LYP-D4_harmonic_wavenumbers_cm⁻¹": "21 68 82 91 99 114 116 125 132 139 145 147 153 157 163 178 184 193 199 210 237 240 246 250 254 276 289 302 307 327 339 350 352 373 412 488 516 519 522 549 583 590 1544 1556 1564 1567 1567 1576 1596 3720 3722 3722 3723 3723 3725 3729 3800 3803 3804 3807 3808 3808 3812", "B3LYP-D4_atoms_Å": "Ce 0.000 0.000 0.000; Cl -1.348 -2.148 0.534; O 0.754 -1.593 -1.699; O 1.466 1.759 0.891; O -1.826 0.064 -1.649; O -0.440 0.121 2.391; O 1.886 -1.176 0.960; O -1.402 1.957 0.330; O 0.919 1.238 -1.879; H 2.253 -0.848 1.799; H -1.910 0.902 -2.136; H -1.238 2.493 1.126; H 1.095 2.187 -1.760; H 0.877 -2.534 -1.487; H 1.307 2.668 0.585; H -0.583 -0.648 2.967; H 2.639 -1.396 0.386; H 0.472 1.142 -2.737; H -1.844 -0.637 -2.323; H -1.494 2.583 -0.409; H 2.422 1.602 0.803; H 0.091 0.759 2.899; H 1.533 -1.326 -2.217", "forms_compared_with_outer_waters": {"about": "Each is from its own search, and as DFT left it. Their free energies are by ωB97M-V and the learned potential's vibrations, and are unsure by about 10 kJ/mol. ", "forms": [{"form": "[CeCl(H₂O)₇]³⁺", "spin": "singlet", "shape": "square antiprismatic", "donors": {"Cl": 1, "H₂O": 7}, "free_energy_kJ_per_mol": 0}, {"form": "[CeCl(H₂O)₈]³⁺", "spin": "singlet", "shape": "capped square antiprismatic", "donors": {"Cl": 1, "H₂O": 8}, "free_energy_kJ_per_mol": 0}]}, "its_clusters_with_outer_waters": [{"hydrogen_bonds_given_to_the_outer_waters": 12, "hydrogen_bonds_taken_from_them": 1, "ωB97M-V_charge_on_them_e": 0.94, "B3LYP-D4_bonds_to_the_centre_Å": {"Cl": [2.652], "H₂O": [2.365, 2.372, 2.403, 2.413, 2.438, 2.497, 2.497]}, "ωB97M-V_chemical_potential_less_that_with_no_outer_waters_kJ_per_mol": -66.7}], "the_first_cluster's_B3LYP-D4_atoms_Å": "Ce 0.000 0.000 0.000; Cl -1.197 -2.322 0.455; O 1.099 -1.498 -1.580; O 1.336 1.810 0.873; O -1.649 -0.157 -1.869; O -0.633 -0.035 2.415; O 1.806 -0.996 1.156; O -1.671 1.617 0.467; O 0.777 1.351 -1.829; H 1.984 -0.798 2.122; H -2.181 0.668 -1.969; H -1.542 2.317 1.179; H 1.728 1.661 -1.857; H 1.253 -2.411 -1.293; H 1.111 2.731 0.584; H -0.439 -0.863 2.883; H 2.690 -1.100 0.710; H 0.573 0.985 -2.722; H -1.183 -0.258 -2.732; H -2.144 2.026 -0.297; H 2.324 1.708 0.797; H -0.219 0.680 2.953; H 1.953 -1.181 -1.992; O 3.997 1.552 0.616; H 4.609 1.951 1.252; H 4.253 0.604 0.524; O -1.208 3.488 2.268; H -0.630 3.011 2.898; H -0.582 3.978 1.693; O 1.522 3.461 5.775; H 2.455 3.370 6.027; H 1.398 4.414 5.641; O 2.249 -0.488 3.728; H 3.186 -0.338 3.926; H 1.811 0.383 3.857; O 4.110 4.167 -3.480; H 5.048 4.148 -3.729; H 3.996 5.019 -3.030; O 3.332 2.000 -2.006; H 3.638 2.798 -2.501; H 3.718 2.035 -1.103; O 0.628 4.354 0.302; H 1.312 5.032 0.424; H 0.248 4.529 -0.574; O 3.427 -0.644 -2.557; H 3.472 0.346 -2.531; H 3.762 -0.924 -3.422; O 4.222 -1.099 -0.001; H 4.101 -1.084 -0.981; H 4.869 -1.792 0.198; O -0.051 0.067 -4.105; H -0.384 0.512 -4.900; H 0.508 -0.659 -4.425; O 0.807 1.926 3.659; H 1.297 2.182 2.855; H 1.098 2.515 4.401; O -2.931 2.286 -1.836; H -2.591 2.986 -2.416; H -3.897 2.380 -1.851"}], "run_times": ["a search by a learned potential (OrbMol-v2, with a cheap continuum), with single points by B3LYP-D4 in C-PCM water in PySCF, 3 runs (3 to 31 atoms): 18 to 509 s each on 8 vCPUs (AMD EPYC).", "relaxation of the likeliest forms by B3LYP-D4 in C-PCM water, in PySCF, 3 runs (26 to 31 atoms): 1,388 to 1,537 s each on 16 vCPUs (AMD EPYC).", "a search by a learned potential (OrbMol-v2, with a cheap continuum), with single points and forces by B3LYP-D4 in C-PCM water in PySCF, 2 runs (29 to 31 atoms): 383 to 611 s each on 8 vCPUs (AMD EPYC, Intel Xeon).", "relaxation of the likeliest forms by B3LYP-D4 in C-PCM water, in PySCF (3 atoms): 17 s on 4 vCPUs (AMD EPYC).", "vibrations by B3LYP-D4 in C-PCM water, in PySCF (3 atoms): 5 s on 4 vCPUs (AMD EPYC).", "def2-TZVPD single points in PySCF, in four functionals in SMD water, and in ωB97M-V also in C-PCM and a vacuum, 6 runs (1 to 26 atoms): 9 to 2,225 s each on 4 vCPUs (AMD EPYC, Intel Xeon).", "def2-TZVPD single points in PySCF, in four functionals in SMD water, and in ωB97M-V also in C-PCM and a vacuum, 4 runs (28 to 31 atoms): 669 to 1,053 s each on 8 vCPUs (AMD EPYC).", "vibrations by B3LYP-D4 in C-PCM water, in PySCF, 5 runs (23 to 29 atoms): 842 to 2,055 s each on 16 vCPUs (AMD EPYC).", "a search of outer waters by a learned potential (OrbMol-v2, with a cheap continuum), 9 runs (37 to 64 atoms): 419 to 1,985 s each on 32 vCPUs (AMD EPYC, Intel Xeon).", "relaxation with outer waters by B3LYP-D4 in C-PCM water, in PySCF, 11 runs (59 to 64 atoms): 1,048 to 1,777 s each on 32 vCPUs (AMD EPYC, Intel Xeon).", "a search of outer waters by a learned potential (OrbMol-v2, with a cheap continuum), with a closed-shell stand-in for the centre, 6 runs (59 to 64 atoms): 1,114 to 2,277 s each on 32 vCPUs (AMD EPYC, Intel Xeon).", "relaxation with outer waters in PySCF, with no result as it ran out of memory: 476 s on 16 vCPUs (AMD EPYC).", "relaxation with outer waters by B3LYP-D4 in C-PCM water, in PySCF (64 atoms): 1,196 s on 60 vCPUs (AMD EPYC).", "def2-TZVPD single points in PySCF, in three functionals in SMD water, 6 runs (59 to 64 atoms): 1,288 to 2,083 s each on 32 vCPUs (AMD EPYC, Intel Xeon).", "vibrations with outer waters by B3LYP-D4 in C-PCM water, in PySCF, 14 runs (37 to 64 atoms): 642 to 6,821 s each on 32 vCPUs (AMD EPYC, Intel Xeon).", "single point by B3LYP-D4 in C-PCM water, in PySCF (1 atoms): 11 s on 4 vCPUs (AMD EPYC).", "relaxation with outer waters by B3LYP-D4 in C-PCM water, in PySCF, 3 runs (37 atoms): 310 to 744 s each on 16 vCPUs (AMD EPYC, Intel Xeon).", "def2-TZVPD single points in PySCF, in three functionals in SMD water, 3 runs (37 atoms): 535 to 639 s each on 8 vCPUs (AMD EPYC, Intel Xeon).", "a search by a learned potential (OrbMol-v2, with a cheap continuum and a closed-shell stand-in for the centre), with single points and forces by B3LYP-D4 in C-PCM water in PySCF (26 atoms): 583 s on 8 vCPUs (AMD EPYC)."]}